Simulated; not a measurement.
{"formula": "ZnInPS", "space_group": "R3m", "property": "point defect", "of": {"defect": "S on P's site"}, "method": {"name": "HSE06 supercell at one k-point, with the atoms held where r²SCAN left them after a search in PBEsol, and corrected for its size", "program": "VASP 6.6.1, with our DFT code for the band gap and the permittivities, and pydefect 0.10.1 for the correction"}, "notes": ["Charges from +1 to −1 were calculated, in a supercell of 48 atoms whose images lie 10.6 Å apart. There, at one mean-value k-point, away from Γ, VASP relaxed nine defect structures with PBEsol, and then, with r²SCAN, the best at each charge that the defect held. A relaxation stops, often at its first step in the second functional, once it is predicted to gain under 4 meV more in the first or 8 meV in the second, and that gain is counted. One that runs out of steps may have up to 50 meV left. The size correction (after Kumagai and Oba) uses a static permittivity of 10.3 to 11.5 by axis.", "Only the nearest neighbours are listed, so longer bonds may be left out.", "A shallow level's depth isn't the hybrid's own, since the model takes its mass and permittivity from the study in r²SCAN.", "The remaining notes are on the crystal's structure and ground state.", "The gap in r²SCAN is typically 20 to 30% too narrow, by our tests."], "caution": "Some of these results are doubtful; see the notes after them.", "values": {"host_band_gap_eV": 1.69, "stable_charges": [1, 0], "transition_levels": [{"charges": "+1/0", "above_valence_band_eV": 1.68, "below_conduction_band_eV": 0.02, "kind": "shallow donor"}]}, "structure": {"cell": {"a": 4.033, "c": 19.538}, "sites": [["Zn", "3a", 0, 0, 0], ["In", "3a", 0, 0, 0.4977], ["P", "3a", 0, 0, 0.1196], ["S", "3a", 0, 0, 0.6279]], "relaxed_in": "r²SCAN", "starting_structure": "a calculated one from the Alexandria database"}, "ground_state": {"method": "r²SCAN", "program": "our DFT code", "energy_above_hull_meV_per_atom": 67, "magnetic_order": "none"}, "notes_on_the_results": {"notes": ["VASP then ran HSE06 on two of the defect's structures and on the perfect cell, with the atoms held. Those are the states that were stable in r²SCAN or might become so, and the hybrid hasn't tested any other charge. The valence-band top is the perfect cell's highest level, moved by r²SCAN's step from its k-point to the true top, and the gap of 1.7 eV is HSE06's by our DFT code.", "As the Fermi level rises through the gap, the defect's charge goes from +1 to 0. (+1/0) is shallow: no deeper state of its electron was found, and a hydrogen-like model with a calculated band mass of 0.17 free-electron masses binds it by roughly 0.018 eV. No negative state was found to be stable in the gap.", "Counting from the valence-band top, the study from r²SCAN's energies, in the same gap, has (+1/0) shallow, about 0.018 eV from the conduction-band bottom by a hydrogen-like model.", "At a charge of +1, it has 1 Zn at 2.41 Å and 3 In at 2.56 Å, where P had 1 Zn at 2.34 Å and 3 In at 2.49 Å.", "In HSE06 some of the charge is in a band at a charge of 0, so that state is left out.", "At a charge of −1 the extra electrons spread widely from each of the search's usual starting structures that settled in PBEsol, whose conduction band lies too low. So three distorted starting structures were relaxed again at a k-point where that band lies 0.49 eV higher. The lowest structure that kept those electrons localised was relaxed in r²SCAN at the usual k-point, and kept them there too.", "These further numbers aren't settled. A state at a charge of 0 isn't counted, since some of the charge is in a band. If it is counted, then by HSE06's own states, at +1 and 0, (+1/0) lies 0.51 eV inside the conduction band. The energy of so spread an electron depends on the cell. At its one k-point, the perfect crystal's lowest empty level lies 0.88 eV above the conduction-band bottom, and the electron gains up to 0.12 eV by exchange with itself."], "on_the_method": {"known_error": "This sort of defect wasn't checked systematically, but donors' levels deeper than 0.1 eV were 0.3 eV from measured ones on average, and anion vacancies' 0.5 eV."}}, "run_times": {"this_property": ["Our DFT code, r²SCAN single point (4 atoms, 108 k-points): 3 s on 4 vCPUs (AMD EPYC).", "Our DFT code, HSE06 single point (4 atoms, 196 k-points): 11 s on 16 vCPUs (AMD EPYC).", "Our DFT code, r²SCAN single point with band energies (4 atoms, 196 k-points, bands at 4 k-points): 3 s on 4 vCPUs (AMD EPYC).", "Our DFT code, r²SCAN DFPT Γ-point phonons, permittivity and Born charges with their ground state (4 atoms, 256 k-points, 864-point k-mesh for the density and further k-points of its own for the field's response): 21 s on 16 vCPUs (AMD EPYC).", "pydefect, finite-size charge corrections, 10 runs: 2 to 3 s each on 4 vCPUs (AMD EPYC), summing to 26 s.", "Its runs, timed or not, include those on the perfect crystal, and the semilocal search for the defect's structures."]}}